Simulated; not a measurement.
{"material": "amorphous Ge₃₄Te₆₆", "nominal_atomic_percent": {"Ge": 34.0, "Te": 66.0}, "how_its_cells_were_made": "A learned potential (a NEP) cooled 6 melts of about 100 atoms (starting temperature 1200 K) at 0.7 K/ps, under 0.3 GPa, and another, PET-MAD, annealed them. VASP, in r²SCAN+rVV10 without spin, then relaxed each glass's atoms and volume at 0 K. The melts were cooled under a load, which was chosen to bring six trial glasses near their measured densities. So fast a quench leaves more disorder than a real glass has, and the composition may really crystallise or unmix.", "cell": "Number 1 of 6. One cell's values scatter about the glass's.", "atoms_in_the_cell": {"Ge": 34, "Te": 66}, "structure": {"method": "A learned potential's quench, last relaxed in r²SCAN+rVV10 by our DFT code.", "cubic_cell_side_angstrom": 14.897, "positions_angstrom": {"Ge": [[8.74, 10.55, 12.75], [10.39, 0.25, 8.7], [5.18, 10.04, 11.57], [10.21, 6.59, 13.36], [4.07, 1.46, 11.18], [9.39, 1.38, 2.5], [14.09, 13.35, 4.82], [13.39, 13.95, 14.79], [0.97, 5.69, 4.75], [9.55, 10.17, 2.28], [9.08, 3.39, 5.43], [2.87, 3.9, 13.44], [11.12, 14.63, 3.16], [2.14, 9.45, 4.37], [10.46, 12.21, 3.34], [4.0, 5.85, 7.87], [2.17, 13.12, 5.94], [7.17, 10.36, 5.53], [3.48, 5.26, 4.17], [11.58, 3.14, 12.12], [11.59, 10.48, 6.39], [1.55, 14.1, 10.07], [13.22, 6.99, 2.68], [2.71, 8.02, 14.03], [7.38, 1.96, 11.15], [12.53, 2.58, 5.73], [4.5, 0.82, 5.19], [11.34, 6.55, 9.05], [10.37, 8.34, 5.66], [7.15, 12.97, 10.08], [14.17, 5.89, 13.96], [1.87, 2.16, 7.56], [0.16, 3.98, 11.3], [8.8, 4.83, 1.55]], "Te": [[0.47, 12.21, 14.66], [4.88, 1.12, 2.55], [1.91, 0.36, 12.33], [11.85, 5.21, 0.09], [3.91, 5.82, 14.82], [2.73, 4.1, 10.76], [6.88, 3.9, 12.81], [4.92, 13.12, 5.94], [12.8, 11.1, 3.93], [5.84, 11.8, 3.63], [14.86, 4.53, 6.9], [0.27, 3.31, 13.95], [3.59, 0.11, 8.7], [11.39, 12.8, 9.62], [13.29, 2.66, 9.95], [1.69, 0.78, 5.11], [14.73, 8.16, 4.79], [5.86, 5.37, 9.7], [14.74, 12.18, 7.3], [9.06, 7.37, 7.71], [10.63, 3.44, 7.47], [5.16, 8.0, 6.82], [3.8, 8.08, 2.94], [14.18, 6.46, 11.44], [5.18, 11.39, 9.3], [6.3, 14.55, 12.06], [7.78, 14.64, 8.15], [9.88, 1.19, 11.28], [11.8, 14.82, 5.75], [8.36, 2.53, 0.08], [14.25, 14.62, 8.61], [3.2, 14.81, 0.65], [7.29, 8.54, 11.64], [9.85, 5.4, 11.04], [1.8, 11.55, 10.57], [2.51, 3.11, 2.73], [10.97, 3.36, 3.53], [6.64, 2.78, 8.79], [1.69, 11.94, 3.57], [1.45, 6.42, 8.36], [13.14, 0.59, 12.75], [9.39, 12.02, 5.82], [11.81, 6.29, 4.92], [9.51, 13.91, 14.01], [14.63, 4.38, 2.83], [11.51, 8.81, 1.31], [7.42, 10.73, 0.86], [4.66, 2.07, 14.13], [3.98, 3.68, 6.4], [3.1, 8.39, 11.44], [6.44, 4.64, 2.88], [11.46, 12.19, 0.01], [8.32, 8.51, 3.89], [8.01, 6.74, 14.74], [7.8, 13.49, 1.26], [3.96, 9.83, 0.58], [7.95, 1.12, 4.73], [9.19, 11.13, 10.02], [14.51, 11.28, 12.21], [4.83, 11.84, 13.35], [3.01, 9.67, 6.86], [11.76, 9.04, 10.13], [11.23, 9.04, 12.89], [7.48, 5.46, 5.35], [0.28, 7.98, 0.23], [13.55, 0.21, 2.25]]}}, "density": {"method": "The volume that VASP's r²SCAN+rVV10 gave after the learned potential's quench.", "known_error": "It was about 4% under the measured density in 32 chalcogenide glasses and films.", "g_per_cm3": 5.47}, "thermal_conductivity": {"method": "Calculated by the harmonic theory of Allen and Feldman, in r²SCAN+rVV10 without spin, by our plane-wave PAW DFT code. That relaxed the cell's atoms again at its volume, to 0.003 eV/Å, and found its force constants by perturbation theory, at 300 eV and Γ. They were interpolated to 4×4×4 wavevectors. The long-ranged forces of the Born charges are left out in this cell, where the filled and empty levels at that k-point, which may be a defect's, lie within 0.5 eV, and the levels there are smeared by 0.05 eV. A mode's diffusivity sums its couplings to the others by the heat flux, and we gave that sum's delta function a Gaussian's standard deviation of 0.28 meV, which is four spacings of the lower half of the modes. The modes have Bose–Einstein statistics, and the structure is frozen at every temperature. Anharmonicity, the long free paths of sound waves, any electrons' heat and a film's interfaces are left out.", "known_error": "It usually reads low, and it failed its check on changes. For about 35 chalcogenide glasses and films at room temperature, it gave a median of about 0.75 of the measured value, and 0.6 to 1.15 for eight in ten. Most bulk selenides read about 0.7, as did Ge₂Sb₂Te₅, the best-measured film, while one laboratory's films and two Te-rich glasses mostly read high. It followed the changes among bulk Ge–Ga–Se glasses, but among like tellurides it did worse than assuming none. Other temperatures are unchecked, and many such glasses soften or crystallise below 600 K.", "at_300_k_w_per_m_k": 0.141, "along_x_y_and_z_at_300_k_w_per_m_k": [0.137, 0.152, 0.134], "by_temperature_w_per_m_k": {"100 K": 0.133, "150 K": 0.138, "200 K": 0.14, "250 K": 0.14, "300 K": 0.141, "400 K": 0.141, "500 K": 0.142, "600 K": 0.142}}, "run_times": ["r²SCAN+rVV10 relaxation, perturbation theory and Allen–Feldman sums in our DFT code (100 atoms): 3,077 s on 16 vCPUs (AMD EPYC)."]}